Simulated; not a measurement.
{"formula": "C7H8ClNO6", "space_group": "P-1", "property": "refractive index and optical absorption", "method": {"name": "r²SCAN+rVV10 by independent particles, moved to HSE06's gap, without excitons, local fields, phonons or spin–orbit coupling", "program": "dft", "known_error": "In our tests on three crystals of molecules or rare-gas atoms the refractive index was 6 to 9% too high, partly because their relaxed cells are denser than the measured ones."}, "notes": ["Local fields, which are strong in a molecule or a molecular ion, would lower the index most along its bonds, and can halve the birefringence, though they hardly changed a carbonate's.", "The onsets rest on HSE06's gap, which is too narrow in such crystals, and leave out excitons, which lower a real edge and so take back much of that error, or reverse it. In our two tests, that gap lay 0.3 and 0.4 eV above the measured edge of absorption.", "Coordinates of k are in the reciprocal axes of the conventional cell.", "The remaining notes are on the crystal's structure and ground state.", "In a crystal of molecules, the gap in r²SCAN+rVV10 was typically 35 to 45% narrower than by G₀W₀ in our tests."], "structure": {"cell": {"a": 4.982, "b": 9.153, "c": 9.921, "alpha": 103.17, "beta": 96.81, "gamma": 97.81}, "sites": [["C", "2i", 0.0128, 0.1264, 0.2839], ["C", "2i", 0.1278, 0.1939, 0.4233], ["C", "2i", 0.141, 0.1625, 0.1757], ["C", "2i", 0.2457, 0.9852, 0.7539], ["C", "2i", 0.3721, 0.296, 0.4537], ["C", "2i", 0.3842, 0.2646, 0.2088], ["C", "2i", 0.5032, 0.3321, 0.3463], ["H", "2i", 0.027, 0.166, 0.507], ["H", "2i", 0.053, 0.1107, 0.0674], ["H", "2i", 0.2899, 0.6375, 0.8726], ["H", "2i", 0.3048, 0.5891, 0.6307], ["H", "2i", 0.4037, 0.3643, 0.0436], ["H", "2i", 0.463, 0.3469, 0.5618], ["H", "2i", 0.5222, 0.0881, 0.6765], ["H", "2i", 0.4811, 0.7976, 0.9828], ["O", "2i", 0.0146, 0.336, 0.9442], ["O", "2i", 0.023, 0.4647, 0.7613], ["O", "2i", 0.1632, 0.7963, 0.29], ["O", "2i", 0.3467, 0.0167, 0.6448], ["O", "2i", 0.3552, 0.04, 0.8756], ["O", "2i", 0.398, 0.6138, 0.1661], ["N", "2i", 0.5161, 0.3003, 0.0935], ["Cl", "2i", 0.1301, 0.6512, 0.187]], "relaxed_in": "r²SCAN+rVV10", "starting_structure": "a measured one from the Crystallography Open Database"}, "values": {"refractive_index_at_long_wavelengths": 1.73, "electronic_permittivity": 2.98, "refractive_index_at_589_nm": 1.76, "refractive_index_at_589_nm_by_polarisation": {"at 31° from b": 1.54, "at 9° from c": 1.83, "at 42° from a": 1.89}, "birefringence_at_long_wavelengths": 0.311, "birefringence_at_589_nm": 0.352, "abbe_number": 27, "onset_of_direct_absorption_at_1_per_μm_eV": 4.64, "onset_above_band_gap_eV": 0.03, "onset_of_direct_absorption_at_10_per_μm_eV": 4.7, "direct_absorption_at_589_nm_per_μm": 0, "efficiency_of_an_ideal_solar_cell_0.5_μm_thick_by_direct_absorption_percent": 0.0}, "ground_state": {"method": "r²SCAN+rVV10", "program": "dft", "energy_above_hull_meV_per_atom": 500, "magnetic_order": "none"}, "notes_on_the_results": {"notes": ["Every transition is moved up by 0.78 eV, which makes the least direct gap 4.63 eV, as in HSE06. That is also its band gap, to within 0.02 eV.", "The transition across r²SCAN+rVV10's least direct gap, at the zone-boundary point k = (0.5, 0, 0), is forbidden or nearly so: its Kane energy 2|p|²/m is under 0.01 eV. The first transition at that point whose mean Kane energy is 1 eV or more lies 0.10 eV higher. But absorption is strong just above that gap, so the transition across the least direct gap doesn't describe the edge.", "Some polarisation reaches 1 per μm at 4.63 eV, and at 5.19 eV all of them do, a spread of 0.56 eV. The first polarisation lies at 32° from a and the last at 29° from b, 79° apart.", "Up to 12 eV, the mean ε₂, smoothed by 0.1 eV, has peaks of 2.5 at 4.9 eV, 3.6 at 6.1 eV, 1.2 at 7.8 eV and 2.6 at 9.4 eV.", "The remaining notes are on the crystal's structure and ground state.", "Its volume ends 6% smaller than in the measured structure from which it began. The calculation leaves out thermal and zero-point expansion."]}, "run_times": {"this_property": ["HSE06 single point with band energies (46 atoms, 16 k-points, bands at 4 k-points): 27 s on 16 vCPUs (AMD EPYC).", "r²SCAN+rVV10 single point with independent-particle optics (46 atoms, 48 k-points, 192 bands, k·p interpolation between the k-points): 33 s on 16 vCPUs (AMD EPYC).", "r²SCAN+rVV10 single point with independent-particle optics (46 atoms, 48 k-points, 1 k-point for the optics, 69 empty bands): 31 s on 16 vCPUs (AMD EPYC).", "Together these used 24 vCPU-minutes."]}}